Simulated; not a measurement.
{"formula": "CuMg30ZnO32", "space_group": "P4/mmm", "property": "band gap", "method": {"name": "HSE06, without phonons or spin–orbit coupling", "program": "dft", "known_error": "In our tests on nine magnetic oxides of copper, HSE06's gap was always wider than the measured one, by 1.4 eV on average."}, "notes": ["Excitations within a partly filled d shell can absorb light far below this gap.", "The remaining notes are on the crystal's structure and ground state.", "r²SCAN can choose the wrong magnetic order, or give one to a crystal that really has none."], "values": {"band_gap_eV": 3.38, "gap_type": null, "least_direct_gap_eV": null, "sizes_of_the_largest_moments_within_atomic_spheres_μB": {"Cu": 0.76}}, "structure": {"cell": {"a": 8.428, "c": 8.388}, "sites": [["Cu", "1a", 0, 0, 0], ["Mg", "1c", 0.5, 0.5, 0], ["Mg", "1d", 0.5, 0.5, 0.5], ["Mg", "2e", 0, 0.5, 0.5], ["Mg", "2f", 0, 0.5, 0], ["Mg", "4j", 0.2494, 0.2494, 0], ["Mg", "4k", 0.2498, 0.2498, 0.5], ["Mg", "8s", 0.2505, 0, 0.2479], ["Mg", "8t", 0.25, 0.5, 0.2498], ["Zn", "1b", 0, 0, 0.5], ["O", "2g", 0, 0, 0.2394], ["O", "2h", 0.5, 0.5, 0.2505], ["O", "4i", 0, 0.5, 0.2515], ["O", "4l", 0.2575, 0, 0], ["O", "4m", 0.2498, 0, 0.5], ["O", "4n", 0.2508, 0.5, 0], ["O", "4o", 0.2498, 0.5, 0.5], ["O", "8r", 0.2494, 0.2494, 0.2502]], "relaxed_in": "r²SCAN", "starting_structure": "a calculated one from the Materials Project"}, "ground_state": {"method": "r²SCAN", "program": "dft", "energy_above_hull_meV_per_atom": 11, "band_gap_eV": 0.84, "magnetic_order": "antiferromagnetic"}, "notes_on_the_results": {"notes": ["Whether the gap is direct is left open, since the calculated cell, of 128 atoms, is nearly 64 copies of a smaller one, whose bands it folds together.", "The remaining notes are on the crystal's structure and ground state.", "The spins lie 8.4 Å or more apart and hardly couple, so they would be paramagnetic at all but the lowest temperatures."]}, "run_times": {"this_property": ["HSE06 single point with band energies (128 atoms, 4 k-points, bands at 3 k-points, spin-polarised): 86 s on 32 vCPUs (AMD EPYC)."]}}